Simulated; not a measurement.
{"fragment": "AlH2(CH3)", "formula": "AlCH5", "face": "D0₂₃-ZrAl₃(110)", "about": "Part of a network of reactions for the thermal atomic layer deposition of ZrAl3 on itself. The slab was cut from the crystal at rev-vdW-DF2's lattice (a = 4.007, c = 17.296 Å), and is 8.6 Å thick, with its lowest 57% of atoms held and Al outermost. In rev-vdW-DF2 it had the lowest surface energy of 26 endings of 5 low-index faces that aren't polar, each in its smallest cell, at chemical potentials midway between those of the film's equilibria with its two neighbouring solids. In rev-vdW-DF2's tests of this slab with Cl, CO and an adatom, a finer k-mesh than the energies' moved an energy of adsorption by up to 0.03 eV (1.9%), a wider cell (where the site was the same) by 0.01 eV (0.7%), and more held layers by 0.05 eV (3.6%), where the percentages are of those energies' mean size. The film is taken to be this form of the crystal, though it may grow in another, or be amorphous.", "method": "Plane-wave PAW DFT. rev-vdW-DF2 made the structures and vibrations, from starts that learned potentials proposed, and r²SCAN+rVV10, optB88-vdW and RPBE are single points on those structures. optB88-vdW is close kin to rev-vdW-DF2, so their agreement shows little, and RPBE has no dispersion, so it binds large fragments too weakly. A star marks what is adsorbed. Each fragment is alone in its cell on a clean face, where a film that grows is crowded and rough. Energies are electronic, with no zero-point energy unless they say so. The slab is Al66Zr18, with its lowest 48 atoms held, in a cell of 1.47 nm² by 25 Å, with a dipole correction. Its k-mesh is 2×2 shifted for structures and 3×3 shifted for energies, which are extrapolated from a Gaussian smearing of 0.2 eV. Each energy had a search for lower electronic states. rev-vdW-DF2's also tested for a magnet, and the other methods have spin only where it found one. Free molecules and solids were relaxed in rev-vdW-DF2 too, in cells and meshes of their own, and each method has one cutoff for them and the slab. Atoms count as bonded within 1.22 times the sum of their covalent radii plus 0.1 Å, and hollows of different stacking aren't told apart. Wavenumbers are with the slab held still, so by the reduced mass the stretch of a bond to one of its atoms is too low, by up to about half where that atom is much the lighter.", "search": "The learned potential PET-MAD relaxed 40 starts, which were made by docking it at random sites. It then tried 16 changes to the lowest. Another learned potential relaxed 96 more starts. DFT relaxed 5 of the proposed structures.", "known_errors": ["Against 9 binding energies of H, O and small molecules on Ru, Rh and Ir, derived from measurements, the mean absolute error was 0.33 eV (29% of the mean size) in rev-vdW-DF2, 0.49 (43%) in r²SCAN+rVV10, 0.33 (29%) in optB88-vdW and 0.29 (25%) in RPBE. In rev-vdW-DF2, all of them were too strong. RPBE's error is mostly that of NH₃ and two alkanes, which it binds too weakly or not at all. In rev-vdW-DF2, 7 differences between them of over 0.2 eV (0.61 on average) were 25% off, and 100% had the right sign. So rev-vdW-DF2 missed our pass mark (0.2 eV and 25%, with differences under 50% off and 85% right in sign). Trends between faces are barely tested. No measured case had a halogen, a precursor or a large ligand, or was on Mo or a compound.", "In all 26 whole reactions that were checked against tabulated enthalpies (of metal halides, carbonyls and RuO₄), all four methods put the way from the gaseous precursor to the film too far uphill, by a mean 1.6 to 1.9 eV a molecule (47% to 57% of the mean size). Their spread doesn't show this error, and how it's shared among the steps is unknown.", "A random 75 early fragments were searched again, about three times as hard and from another seed. In rev-vdW-DF2 that found a state over 0.1 eV lower (3% of a mean formation energy) in 6 of them, by at most 0.8 eV. The larger ones among them had had about 50 to 65 starts on PET-MAD, where later ones have 112."], "first_starts_that_became_something_else_on_PET-MAD": {"AlH(CH3)* + H*": 10, "AlH2* + CH3*": 1}, "adsorption_energy_eV": {"reaction": "AlH2(CH3)(g) → AlH2(CH3)*", "rev-vdW-DF2": -2.21, "r²SCAN+rVV10": -2.47, "optB88-vdW": -2.16, "RPBE": -1.76, "range": "0.71 eV, 33% of their mean size (0.31 eV without RPBE)", "signs": "agree"}, "formation_energy_eV": {"reaction": "Al(solid) + CH4(g) + 0.5 H2(g) → AlH2(CH3)*", "rev-vdW-DF2": -0.63, "r²SCAN+rVV10": -0.72, "optB88-vdW": -0.75, "RPBE": -0.21, "range": "0.54 eV, 94% of their mean size (0.12 eV without RPBE)", "signs": "agree"}, "desorption": {"about": "Whole, by detailed balance with an ideal gas, assuming that every collision sticks with no barrier, on 15 sites a nm². It may react sooner. The adsorbate's atoms vibrate harmonically on a rigid slab, with imaginary modes and those under 50 cm⁻¹ raised to that, which understates the entropy of what is loosely bound.", "°C": [200, 300, 400], "rev-vdW-DF2_zero_point_change_on_adsorbing_eV": 0.07, "free_energy_of_adsorption_at_10_Pa_eV": {"rev-vdW-DF2": [-0.87, -0.6, -0.33], "r²SCAN+rVV10": [-1.13, -0.86, -0.6], "optB88-vdW": [-0.81, -0.55, -0.28], "RPBE": [-0.41, -0.14, 0.12]}, "log10_rate_constant_per_s": {"rev-vdW-DF2": [-5.2, -1.2, 1.5], "r²SCAN+rVV10": [-7.9, -3.5, -0.4], "optB88-vdW": [-4.6, -0.8, 1.9], "RPBE": [-0.3, 2.8, 4.9], "range": [7.6, 6.3, 5.3], "range_without_RPBE": [3.3, 2.7, 2.3]}}, "in_rev-vdW-DF2": {"bonded": "Al to 2 Al and 1 Zr; H to 1 Al (×2)", "bonds_to_the_slab_Å": {"Al1–Al(s)": [2.65, 2.65], "Al1–Zr(s)": [2.94], "H6–Al(s)": [1.74], "H7–Al(s)": [1.74]}, "own_bonds_Å": {"Al1–C2": 1.97, "C2–H3": 1.1, "C2–H4": 1.1, "C2–H5": 1.1, "Al1–H6": 1.81, "Al1–H7": 1.81}, "bader_charge_e": -1.05, "bader_charges_e": {"Al1": 1.37, "C2": -0.71, "H3": -0.01, "H4": 0.01, "H5": -0.01, "H6": -0.85, "H7": -0.85}, "work_function_eV": {"clean": 4.21, "with_it": 4.26}, "d_band_centre_of_the_bonded_atoms_when_clean_eV": 1.24, "largest_move_of_a_slab_atom_Å": 0.1, "wavenumbers_cm-1": "72 92 118 155 192 209 507 617 631 636 647 1063 1083 1169 1299 1352 1396 1398 2924 2997 3014", "poses_and_their_eV_above_it_on_the_structures_mesh": [["Al to 2 Al and 1 Zr; H to 1 Al (×2)", 0.0], ["Al to 2 Al and 1 Zr; H to 1 Al (×2)", 0.07], ["Al to 2 Al and 1 Zr; H to 1 Al (×2)", 0.11], ["Al to 3 Al and 1 Zr; H to 1 Al; H to 1 Zr", 0.45], ["Al to 3 Al; H to 1 Al (×2)", 0.51]], "structure_Å": "Al1 0.00 0.00 1.44; C2 -0.82 0.81 3.03; H3 -1.91 0.63 3.05; H4 -0.40 0.39 3.96; H5 -0.67 1.90 3.04; H6 1.78 -0.01 1.74; H7 0.05 -1.78 1.74; Zr(s) -0.25 0.24 -1.48; Al(s) 2.27 -0.21 0.08; Al(s) 0.25 -2.27 0.08"}, "run_times": ["a search for a fragment's poses with the learned potential PET-MAD (91 atoms): 285 s on 16 vCPUs (AMD EPYC).", "relaxations with a learned potential, and not DFT (91 atoms): 23 s on one shared H100.", "rev-vdW-DF2 relaxation of a slab, 6 runs (84 to 91 atoms): 34 to 324 s each on 16 vCPUs (AMD EPYC, Intel Xeon).", "rev-vdW-DF2 single point on a slab, with a search for lower electronic states, 3 runs (84 to 91 atoms): 63 to 465 s each on 16 vCPUs (AMD EPYC, Intel Xeon).", "r²SCAN+rVV10 single point on a slab, with a search for lower electronic states, 2 runs (84 to 91 atoms): 99 to 122 s each on 16 vCPUs (AMD EPYC).", "optB88-vdW single point on a slab, with a search for lower electronic states, 2 runs (84 to 91 atoms): 51 to 56 s each on 16 vCPUs (AMD EPYC).", "RPBE single point on a slab, with a search for lower electronic states, 2 runs (84 to 91 atoms): 31 to 44 s each on 16 vCPUs (AMD EPYC).", "rev-vdW-DF2 force constants of an adsorbate by finite differences in the DFT code, 2 runs (91 atoms): 247 to 280 s each on 16 vCPUs (AMD EPYC, Intel Xeon)."]}